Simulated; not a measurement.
{"material": "amorphous In₀.₆Ti₀.₄O₁.₇ on GaN", "family": "amorphous insulators on GaN and silicon carbide", "design": {"channel": "GaN", "host": "In", "guest": "Ti", "share": 0.4, "nitrogen": 0}, "what": "one cell of amorphous In₀.₆Ti₀.₄O₁.₇", "formula": "In24Ti16O68", "method": "Quenched from the melt with the learned potential PET-MAD, which also gave the vibrations, and relaxed with its cell in r²SCAN (our DFT code). The gap with vibrations is from one snapshot, so its difference from the gap at rest is noisy. A gap is at Γ. It passes over one filled level for every 20 anions, and up to as many empty ones that are spread over fewer than ten atoms. The optical permittivity is from r²SCAN in VASP.", "check_against_measurements": {"summary": "Barriers for holes were compared with 18 photoemission values from three groups, mostly of simple oxides on GaN. A change of insulator within one group's values was 0.63 eV off, against 1.03 eV for predicting no change, but among the metal oxides alone it was hardly better than predicting no change. Barriers for electrons failed the same check (1.6 eV off, no better than no change), and oxynitrides, the interface's own dipole and the other properties are unchecked.", "properties": {"barrier for holes": {"bar": "missed, with an error in a change of 0.63 eV, where 0.5 was allowed and predicting no change gives 1.03", "least_change_taken_as_resolved": "0.65 eV"}}, "failed": {"barrier for electrons": "an error in a change of 1.63 eV, against a bar of 0.50 and 1.60 for predicting no change"}}, "known_limit": "Against 12 measured cases on GaN and SiC, ten of this method's conduction edges were within about 0.8 eV, as often high as low. MgO's was about 3 eV too low, and that of an oxide of Al and Ti 1.5 eV too high. So a change in the barrier for electrons between insulators was no better than predicting none.", "caveats": ["By our own rule, a cell is partly crystallised if its cations' strongest Bragg peak is over half a perfect crystal's. Glassy ones have 0.15 to 0.4 of it, and some lie between.", "The hybrid's gaps of these glasses can miss those of real films by about 2 eV either way. Silica's is 9.9 eV against a measured 8.9 (Afanas'ev and Stesmans, 2000), and MgO's barriers on GaN are 2.3 eV for holes and 0.1 for electrons, against a measured 1.2 and 2.8 (Supardan and colleagues, 2019)."], "quench_ps": 14.4, "partly_crystallised": false, "density_g_cm3": 5.244, "optical_permittivity_zz": 4.462, "gap_ev": {"r2scan": 2.559, "hse06": 3.632, "dielectric_dependent_pbe0": 4.127, "dielectric_dependent_pbe0_with_vibrations": 3.868}, "cations": {"In": {"anions_around": 5.25, "median_bond_angstrom": 2.124}, "Ti": {"anions_around": 5.312, "median_bond_angstrom": 1.928}}, "largest_force_left_ev_angstrom": 0.045, "structure_from_learned_potential": {"lattice_angstrom": [[11.373, 0.0, 0.0], [0.0, 11.373, 0.0], [0.0, 0.0, 11.373]], "sites_fractional": [["In", 0.1147, 0.675, 0.1266], ["O", 0.25, 0.5898, 0.1979], ["O", 0.1435, 0.3657, 0.2778], ["In", 0.8829, 0.6283, 0.4768], ["Ti", 0.3614, 0.1171, 0.9132], ["O", 0.926, 0.2798, 0.3052], ["O", 0.4372, 0.1397, 0.0466], ["Ti", 0.5505, 0.396, 0.3493], ["O", 0.9948, 0.6033, 0.8592], ["O", 0.7585, 0.9026, 0.629], ["O", 0.7302, 0.9298, 0.8594], ["O", 0.2188, 0.181, 0.6583], ["O", 0.1909, 0.1618, 0.8989], ["O", 0.8032, 0.4719, 0.8686], ["Ti", 0.198, 0.2755, 0.7953], ["In", 0.0766, 0.163, 0.2509], ["Ti", 0.2986, 0.4704, 0.2761], ["O", 0.4618, 0.6633, 0.6158], ["In", 0.6339, 0.5655, 0.8843], ["In", 0.5602, 0.2559, 0.757], ["O", 0.7498, 0.8924, 0.2703], ["In", 0.1788, 0.5918, 0.8437], ["In", 0.909, 0.1185, 0.9995], ["Ti", 0.329, 0.9688, 0.1363], ["O", 0.9832, 0.9543, 0.0247], ["O", 0.7271, 0.2412, 0.6717], ["O", 0.5733, 0.3378, 0.926], ["Ti", 0.1992, 0.5066, 0.5424], ["O", 0.3163, 0.3611, 0.1167], ["O", 0.8912, 0.4968, 0.3444], ["O", 0.2918, 0.9718, 0.9711], ["O", 0.002, 0.996, 0.2788], ["In", 0.9013, 0.8808, 0.1755], ["In", 0.1136, 0.8021, 0.6381], ["O", 0.9533, 0.7091, 0.6276], ["Ti", 0.2917, 0.9205, 0.3898], ["O", 0.3351, 0.0496, 0.4837], ["O", 0.712, 0.6203, 0.0587], ["O", 0.716, 0.7165, 0.4689], ["Ti", 0.8036, 0.3841, 0.275], ["In", 0.7812, 0.2044, 0.5029], ["O", 0.3715, 0.2716, 0.831], ["In", 0.4914, 0.0083, 0.5682], ["In", 0.1362, 0.361, 0.0735], ["Ti", 0.5847, 0.592, 0.1626], ["Ti", 0.9978, 0.9811, 0.4417], ["O", 0.4999, 0.19, 0.5948], ["In", 0.5708, 0.9029, 0.254], ["O", 0.4191, 0.0115, 0.2745], ["O", 0.6996, 0.317, 0.3902], ["Ti", 0.0688, 0.2001, 0.5819], ["In", 0.4014, 0.7537, 0.771], ["In", 0.3902, 0.2085, 0.2146], ["O", 0.2397, 0.1074, 0.1826], ["In", 0.8648, 0.3383, 0.7468], ["O", 0.0398, 0.5085, 0.085], ["O", 0.8648, 0.4949, 0.6356], ["O", 0.5588, 0.742, 0.8598], ["O", 0.2467, 0.8679, 0.2232], ["O", 0.2943, 0.5443, 0.4256], ["O", 0.3898, 0.3151, 0.3686], ["O", 0.3246, 0.4105, 0.628], ["O", 0.5489, 0.7166, 0.2619], ["O", 0.0488, 0.3049, 0.7328], ["O", 0.0574, 0.5391, 0.4636], ["O", 0.8006, 0.3746, 0.1133], ["O", 0.5236, 0.882, 0.6886], ["O", 0.5692, 0.4541, 0.7364], ["O", 0.7465, 0.6839, 0.7679], ["O", 0.1858, 0.7287, 0.9697], ["Ti", 0.0255, 0.387, 0.3995], ["O", 0.6015, 0.9363, 0.4396], ["O", 0.154, 0.3448, 0.5043], ["Ti", 0.8886, 0.6118, 0.7401], ["Ti", 0.6644, 0.826, 0.7556], ["O", 0.4593, 0.4985, 0.2523], ["O", 0.3878, 0.8138, 0.4354], ["O", 0.1814, 0.6209, 0.6574], ["O", 0.7281, 0.1061, 0.0521], ["O", 0.877, 0.1596, 0.8304], ["O", 0.9404, 0.2945, 0.5272], ["O", 0.5597, 0.2749, 0.2199], ["O", 0.9191, 0.8339, 0.4319], ["O", 0.3669, 0.5673, 0.8143], ["O", 0.1439, 0.8911, 0.4772], ["O", 0.5308, 0.4863, 0.4868], ["In", 0.6004, 0.9995, 0.9688], ["In", 0.3332, 0.2397, 0.5264], ["O", 0.0998, 0.1314, 0.4315], ["O", 0.5015, 0.0796, 0.833], ["O", 0.9428, 0.7113, 0.1455], ["O", 0.9899, 0.0606, 0.6059], ["In", 0.3953, 0.4229, 0.9495], ["O", 0.5043, 0.5476, 0.0264], ["In", 0.6541, 0.2721, 0.0679], ["In", 0.8751, 0.9987, 0.7416], ["Ti", 0.7584, 0.8838, 0.4577], ["In", 0.8768, 0.5454, 0.0277], ["O", 0.024, 0.2221, 0.0872], ["O", 0.6674, 0.4947, 0.2668], ["O", 0.8315, 0.0408, 0.4489], ["O", 0.2477, 0.8419, 0.7571], ["In", 0.1331, 0.8956, 0.9104], ["O", 0.4981, 0.9094, 0.0855], ["O", 0.0153, 0.8894, 0.7748], ["Ti", 0.4559, 0.506, 0.6428], ["In", 0.5296, 0.6832, 0.445], ["O", 0.2007, 0.415, 0.9024]]}, "structure_after_r2scan": {"lattice_angstrom": [[11.42, -0.036, 0.465], [-0.036, 11.279, -0.208], [0.465, -0.208, 11.355]], "sites_fractional": [["In", 0.139, 0.7202, 0.1429], ["O", 0.2474, 0.6055, 0.2161], ["O", 0.1488, 0.3758, 0.2787], ["In", 0.8982, 0.659, 0.4497], ["Ti", 0.3517, 0.0942, 0.8963], ["O", 0.9378, 0.2829, 0.3022], ["O", 0.4313, 0.1205, 0.0291], ["Ti", 0.5539, 0.3812, 0.3301], ["O", 0.9589, 0.609, 0.8741], ["O", 0.7535, 0.9064, 0.6318], ["O", 0.7066, 0.9407, 0.8591], ["O", 0.218, 0.1858, 0.6455], ["O", 0.1829, 0.1179, 0.8719], ["O", 0.7636, 0.4316, 0.8945], ["Ti", 0.1894, 0.2582, 0.7964], ["In", 0.0903, 0.165, 0.2475], ["Ti", 0.2976, 0.4849, 0.282], ["O", 0.451, 0.6327, 0.616], ["In", 0.6422, 0.5731, 0.8855], ["In", 0.552, 0.2404, 0.7454], ["O", 0.7484, 0.9083, 0.2744], ["In", 0.1446, 0.5866, 0.8756], ["In", 0.9168, 0.1379, 0.0082], ["Ti", 0.3454, 0.9708, 0.1317], ["O", 0.976, 0.9667, 0.024], ["O", 0.726, 0.2375, 0.6655], ["O", 0.6096, 0.2196, 0.9067], ["Ti", 0.1952, 0.505, 0.5561], ["O", 0.3137, 0.3833, 0.1035], ["O", 0.8917, 0.4964, 0.3588], ["O", 0.293, 0.955, 0.9763], ["O", 0.0151, 0.9995, 0.2765], ["In", 0.9042, 0.8953, 0.1794], ["In", 0.1203, 0.8029, 0.6385], ["O", 0.9561, 0.7175, 0.6116], ["Ti", 0.2955, 0.9127, 0.3897], ["O", 0.3321, 0.0346, 0.4962], ["O", 0.7137, 0.6357, 0.0628], ["O", 0.7212, 0.7228, 0.4684], ["Ti", 0.8193, 0.3842, 0.2707], ["In", 0.777, 0.2148, 0.4919], ["O", 0.361, 0.2609, 0.842], ["In", 0.4715, 0.999, 0.5952], ["In", 0.1299, 0.3835, 0.0846], ["Ti", 0.5915, 0.5882, 0.1743], ["Ti", 0.0055, 0.9848, 0.4414], ["O", 0.501, 0.1843, 0.5804], ["In", 0.5758, 0.9001, 0.2498], ["O", 0.4157, 0.9863, 0.283], ["O", 0.7017, 0.2969, 0.3594], ["Ti", 0.0674, 0.2042, 0.5823], ["In", 0.3873, 0.7397, 0.7759], ["In", 0.3923, 0.2372, 0.1742], ["O", 0.2595, 0.1104, 0.1888], ["In", 0.8539, 0.3265, 0.7585], ["O", 0.0704, 0.5473, 0.0633], ["O", 0.8715, 0.4862, 0.666], ["O", 0.5465, 0.7306, 0.8551], ["O", 0.2462, 0.8638, 0.2136], ["O", 0.2968, 0.543, 0.4379], ["O", 0.3923, 0.3052, 0.352], ["O", 0.3179, 0.4066, 0.6311], ["O", 0.5565, 0.7158, 0.2738], ["O", 0.0422, 0.2903, 0.7371], ["O", 0.0614, 0.5437, 0.4686], ["O", 0.8436, 0.4031, 0.1116], ["O", 0.5247, 0.8418, 0.664], ["O", 0.5299, 0.4377, 0.7671], ["O", 0.7479, 0.6872, 0.7673], ["O", 0.154, 0.7527, 0.9667], ["Ti", 0.0259, 0.3925, 0.4093], ["O", 0.5904, 0.9223, 0.4492], ["O", 0.1498, 0.3486, 0.5062], ["Ti", 0.8967, 0.6246, 0.7311], ["Ti", 0.654, 0.826, 0.7585], ["O", 0.4618, 0.4994, 0.2568], ["O", 0.3704, 0.7987, 0.4455], ["O", 0.159, 0.6141, 0.6812], ["O", 0.7462, 0.1481, 0.0797], ["O", 0.8722, 0.1567, 0.8397], ["O", 0.9394, 0.2941, 0.527], ["O", 0.565, 0.29, 0.1828], ["O", 0.9148, 0.8411, 0.4167], ["O", 0.3299, 0.587, 0.8634], ["O", 0.1349, 0.8855, 0.4718], ["O", 0.5415, 0.429, 0.4911], ["In", 0.6173, 0.0555, 0.9864], ["In", 0.3412, 0.2284, 0.5099], ["O", 0.1082, 0.1306, 0.4275], ["O", 0.4625, 0.0492, 0.7844], ["O", 0.9537, 0.721, 0.1776], ["O", 0.9887, 0.0609, 0.6036], ["In", 0.3891, 0.433, 0.9311], ["O", 0.5397, 0.492, 0.0247], ["In", 0.6832, 0.3276, 0.0323], ["In", 0.8696, 0.9969, 0.7442], ["Ti", 0.7548, 0.8979, 0.459], ["In", 0.8906, 0.5844, 0.0535], ["O", 0.0542, 0.2204, 0.0818], ["O", 0.6753, 0.4926, 0.263], ["O", 0.8339, 0.0457, 0.4511], ["O", 0.2557, 0.8541, 0.7421], ["In", 0.1281, 0.9184, 0.9018], ["O", 0.5185, 0.9262, 0.0829], ["O", 0.0098, 0.8895, 0.7744], ["Ti", 0.4622, 0.4762, 0.6278], ["In", 0.5362, 0.729, 0.4749], ["O", 0.1798, 0.3976, 0.8962]]}, "run_times": ["r²SCAN and HSE06 on the channel's crystal in our DFT code (4 atoms): 11 s on 16 vCPUs (Intel Xeon).", "melt, quench and vibrations of the glass with PET-MAD, 6 runs (108 atoms): 738 to 2,748 s each on 4 vCPUs (AMD EPYC, Intel Xeon).", "r²SCAN relaxation of the glass in our DFT code, 6 runs (108 atoms): 266 to 1,177 s each on 16 vCPUs (Intel Xeon).", "levels of the glass in our DFT code, once with HSE06 and twice with dielectric-dependent PBE0, 6 runs (108 atoms): 435 to 688 s each on 16 vCPUs (Intel Xeon).", "melt and quench of the insulator on the channel with PET-MAD, 10 runs (293 atoms): 1,231 to 5,311 s each on 16 vCPUs (AMD EPYC).", "r²SCAN relaxation of the stack in our DFT code, 10 runs (383 atoms): 418 to 805 s each on 16 vCPUs (Intel Xeon)."]}